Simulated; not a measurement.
{"formula": "Nb2IrPd", "space_group": "P4/mmm", "property": "Mössbauer parameters", "of": {"nucleus": "193Ir"}, "method": {"name": "r²SCAN", "program": "dft", "known_error": "These runs use's own PAW data, which differ from the ground state's."}, "notes": ["Spin–orbit coupling is left out, which can move the gradients at and beside Ir. In our tests it moved some heavy elements' by next to nothing, and Bi's in Bi₂Se₃ by over half."], "structure": {"cell": {"a": 3.996, "c": 3.985}, "sites": [["Nb", "2e", 0, 0.5, 0.5], ["Ir", "1a", 0, 0, 0], ["Pd", "1c", 0.5, 0.5, 0]], "relaxed_in": "r²SCAN", "starting_structure": "a calculated one from the Alexandria database"}, "values": {"sites": {"Ir": {"isomer_shift_mm_per_s": 1.24, "quadrupole_splitting_mm_per_s": -0.71, "Vzz_1e21_V_per_m2": -4.62, "asymmetry": 0, "Vzz_axis": "along c"}}}, "ground_state": {"method": "r²SCAN", "program": "dft", "energy_above_hull_meV_per_atom": 60, "magnetic_order": "none"}, "notes_on_the_results": {"notes": ["The parameters are for atoms at rest. Velocities are for the γ ray of 73 keV. The splitting has the sign of eQVzz, for the ground level's tabulated quadrupole moment Q of +751 mb (Stone, IAEA, INDC(NDS)-0833, 2021).", "By Löwdin's projections in the DFT code, Ir's d orbitals hold 7.93 electrons, and dxy + dx²−y² − (dxz + dyz)/2 − dz² is +0.02, with z along the axis of Vzz. These counts move charge from anions to cations, so they compare only between sites with like neighbours, and to about 0.03 electron. A positive imbalance makes Vzz more positive, but uneven p orbitals, which aren't counted, often outweigh it.", "The isomer shift is against Ir metal, from the density at the nucleus by a straight line that is fitted to the measured shifts of 7 sites. So few sites make the known error itself unsure, and five of them are complex ions, which we calculated in salts of our own choice."]}, "run_times": {"this_property": ["r²SCAN single point with electric field gradients (4 atoms, 15,200 k-points): 68 s on 4 vCPUs (Intel Xeon).", "r²SCAN single point with electric field gradients on a coarser k-mesh as a check (4 atoms, 6,300 k-points): 81 s on 4 vCPUs (Intel Xeon).", "r²SCAN single point (4 atoms, 3,168 k-points): 30 s on 4 vCPUs (Intel Xeon).", "Together these used 12 vCPU-minutes."]}}